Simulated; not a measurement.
{"formula": "Ca4N4Se", "space_group": "Pnma", "property": "Bader charges", "method": {"name": "r²SCAN, with Bader's analysis of the density", "program": "our DFT code", "known_error": "In our tests on over 100 crystals, our DFT code's and VASP's mean charges of an element differed by 0.01 e in the median, and by about 0.3 e at most, in perchlorates, where our DFT code's match a calculation with all the electrons."}, "notes": ["Sites are numbered by element in the order of the structure's list, and are given only where an element's atoms differ by 0.05 e or more.", "A Bader charge is not an oxidation state: in a salt it's usually smaller, and in an alloy it also counts how the atoms share the space.", "Our own script averages the atoms' charges, and gives any maximum of the density on a bond between two like atoms of a non-metal or metalloid to those atoms.", "Electrons between the atoms, as in an electride, count as an atom's unless the density has a maximum there."], "structure": {"cell": {"a": 12.824, "b": 3.632, "c": 13.36}, "sites": [["Ca", "4c", 0.0069, 0.25, 0.1158], ["Ca", "4c", 0.2425, 0.25, 0.7417], ["Ca", "4c", 0.267, 0.25, 0.4686], ["Ca", "4c", 0.4588, 0.25, 0.8675], ["N", "4c", 0.093, 0.25, 0.968], ["N", "4c", 0.1099, 0.25, 0.2509], ["N", "4c", 0.1326, 0.25, 0.8781], ["N", "4c", 0.1679, 0.25, 0.3345], ["Se", "4c", 0.3654, 0.25, 0.0882]], "relaxed_in": "r²SCAN", "starting_structure": "a calculated one from the Materials Project"}, "values": {"mean_charges_e": {"Ca": 1.43, "N": -1.05, "Se": -1.53}, "charges_of_unlike_sites_e": {"N1": -0.98, "N2": -1.15, "N3": -0.97, "N4": -1.1}, "mean_basin_volumes_Å3": {"Ca": 13.6, "N": 16.0, "Se": 37.4}}, "ground_state": {"method": "r²SCAN", "program": "our DFT code", "energy_above_hull_meV_per_atom": 57, "magnetic_order": "none"}, "run_times": {"this_property": ["Our DFT code, r²SCAN single point with Bader charges (36 atoms, 144 k-points): 40 s on 16 vCPUs (AMD EPYC)."]}}